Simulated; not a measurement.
{"formula": "CoNi4", "space_group": "R-3m", "property": "surface energy and work function", "of": {"face": "(1 0 -1 1)", "termination": "half a plane of Co, with Ni at 0.42 Å beneath it as cut"}, "method": {"name": "r²SCAN on a slab", "program": "dft", "known_error": "In our r²SCAN tests on four faces of Fe and Ni, work functions were 0.25 to 1.0 eV too low, and Fe's mean surface energy matched measurement; other magnets' are untested."}, "notes": ["The slab was started in the crystal's magnetic order, and no other was tried at the face.", "The surface stress is rough: in our test on one face of a metal, it went from 0.8 to 1.9 N/m with the mesh and the thickness.", "The moments are sizes, for each element's outermost atoms, however deep those lie. Each is within a sphere whose radius is about 0.4 of its atom's shortest bond, so a change in that bond at the face changes the value by that alone.", "The cut leaves half of one plane on each side, and a face that ends in a whole plane can have very different values.", "The cut breaks 48.2 Ni–Ni (2.46 to 2.47 Å), 12.1 Co–Ni (2.47 Å) and 8.0 Co–Co (2.46 Å) bonds per nm², for the two new faces together.", "The slab is bare and stoichiometric. A learned potential (PET-OMat) chose its cut and starting positions, from which r²SCAN relaxed it. A reconstruction may have been missed, and no other thickness was tried.", "The remaining notes are on the crystal's structure and ground state.", "r²SCAN puts the magnetic metals Cr, Fe and Co too low in energy beside many of their compounds, so one that has been made can seem unstable, most of all where that element is among its competing phases.", "r²SCAN can give a metal moments that are too large, or that the real one lacks, and can choose the wrong order."], "values": {"surface_energy_J_per_m2": 2.58, "work_function_eV": 4.58, "tensile_surface_stress_averaged_over_directions_N_per_m": 1.9, "outer_atoms_move_out_from_slab_middle_A": {"Co": -0.14}, "moment_within_spheres_of_topmost_atoms_μB": {"Co": 2.09, "Ni": 0.91}, "their_moment_within_spheres_in_the_crystal_μB": {"Co": 1.99, "Ni": 0.8}}, "structure": {"cell": {"a": 2.456, "c": 30.306}, "sites": [["Co", "3a", 0, 0, 0], ["Ni", "6c", 0, 0, 0.1998], ["Ni", "6c", 0, 0, 0.4]], "relaxed_in": "r²SCAN", "starting_structure": "a calculated one from the Alexandria database", "slab": {"atoms": 50, "thickness_A": 10.6, "surface_cell": {"a": 2.46, "b": 20.25, "gamma": 90.0}}}, "ground_state": {"method": "r²SCAN", "program": "dft", "energy_above_hull_meV_per_atom": 14, "magnetic_order": "ferromagnetic"}, "notes_on_the_results": {"notes": ["Another cut of this face gives 2.56 J/m²."]}, "run_times": {"this_property": ["The learned potential PET-OMat, first guess at the structure, which DFT may not use (5 atoms): 13 s on 4 vCPUs (AMD EPYC).", "The learned potential PET-OMat, screening and relaxations of candidate slabs, 3 runs (at most 96 atoms): from 25 s (1 face) to 1.7 min (14 faces) on 16 vCPUs, summing to 2.6 min.", "r²SCAN relaxation in a fixed cell, 4 runs (spin-polarised, cell with vacuum): from 9 s (10 atoms, 225 k-points, 3 steps) to 2.8 min (50 atoms, 30 k-points, 4 steps) on 16 vCPUs (AMD EPYC), summing to 4.9 min.", "r²SCAN single point, 8 runs (spin-polarised): from 18 s (10 atoms, 484 k-points, cell with vacuum) to 2.5 min (50 atoms, 66 k-points, cell with vacuum) on 16 vCPUs (AMD EPYC), summing to 11 min.", "Together these used 4.9 vCPU-hours.", "These runs were for 4 cuts of its faces together."]}}